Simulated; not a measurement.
{"formula": "Cs3Tl2Cl9", "space_group": "R-3c", "property": "lattice thermal conductivity", "of": {"temperature_K": 300}, "method": {"name": "the phonons' Boltzmann equation with three-phonon, four-phonon and isotope scattering, and wave-like tunnelling between branches, on forces from r²SCAN+rVV10", "program": "The DFT code, phono3py 4.13 and FourPhonon 1.3, with our own scripts for the force constants", "known_error": "In our tests near 300 K, some in PBEsol, crystals that were too anharmonic for this method or had imaginary modes came out at 0.3 to 4 times the measured value."}, "notes": ["An element's sites are numbered in the order in which the structure lists them.", "Wavevectors q are in the reciprocal axes of the conventional cell.", "The vibrations are calculated without spin–orbit coupling, which can shift them with such heavy atoms.", "The remaining notes are on the crystal's structure and ground state.", "The gap of a halide in r²SCAN+rVV10 is typically 25 to 35% too narrow, by our tests."], "caution": "Some of these results are doubtful; see the notes after them.", "structure": {"cell": {"a": 12.75, "c": 18.102}, "sites": [["Cs", "18e", 0.3384, 0, 0.25], ["Tl", "12c", 0, 0, 0.1474], ["Cl", "18e", 0.8422, 0, 0.25], ["Cl", "36f", 0.0036, 0.1783, 0.4134]], "relaxed_in": "r²SCAN+rVV10", "starting_structure": "a measured one from the Crystallography Open Database"}, "values": {"conductivity_W_per_m_K": null}, "ground_state": {"method": "r²SCAN+rVV10", "program": "dft", "energy_above_hull_meV_per_atom": 0, "magnetic_order": "none"}, "notes_on_the_results": {"notes": ["The conductivity isn't settled, since at 300 K the calculated widths of its phonons are on average 8.3% of their frequencies, and we trust this perturbation theory only up to 8%. The fitted force constants give no imaginary phonon.", "The solution itself came to 0.41 W/(m K), as a mean over directions. That and the figures below may be far off, and count as no values. In our tests, crystals that were too anharmonic mostly came out at 0.4 to 0.9 times their measured conductivities, but CuI at 4 times. The force constants were fitted to the forces in 50 randomly displaced supercells, with Born charges found by perturbation theory with r²SCAN.", "By direction, the solution came to 0.41 W/(m K) in the plane of a and b, and 0.40 along c.", "The heat capacity is 1.32 MJ/(m³ K). In displacements as large as classical thermal motion's, the cubic forces are 26% of the harmonic ones. The strongest bonds set that figure, which says little of a loosely held atom. Over all the modes, most of which carry little heat, the phonons' widths are on average 8.3% of their frequencies. Four-phonon collisions make 14% of the scattering of those that carry the heat.", "Half of the heat is carried by phonons below 21 cm⁻¹, and nine tenths below 58, in a spectrum that reaches 278 and whose widest gap runs from 228 to 249. Half is carried by free paths of over 10 nm, in modes that hold 0.59% of the heat capacity. Half is carried by phonons that are faster than 1.4 km/s, and half by those that live longer than 6.7 ps. These medians follow whichever modes still carry the heat, so more scattering can raise them.", "By frequency, in steps of 20 cm⁻¹ from zero, the shares of the heat are 47, 38, 6, 2, 2 and 2%, with 3% above 120. By branch, counted from the lowest at each wavevector, the first 6 carry 20, 24, 26, 9, 3 and 1%, and the other 78 together 17%.", "These are the 8 modes with the largest shares of the heat on this mesh of 225 wavevectors, each with its number of equivalent wavevectors, its frequency, speed and lifetime, and their joint share: branch 3 at q = (1/5, 0, 0), ×6, 17 cm⁻¹, 2.7 km/s, 19 ps, 11.6%; branch 2 at q = (1/5, 0, 0), ×6, 9 cm⁻¹, 1.6 km/s, 28 ps, 5.5%; branch 1 at q = (1/5, 0, 0), ×6, 8 cm⁻¹, 1.3 km/s, 29 ps, 3.9%; branch 3 at q = (1/5, 0, 1/3), ×6, 21 cm⁻¹, 2.3 km/s, 7.6 ps, 3.1%; branch 3 at q = (1/5, 1/5, 0), ×6, 28 cm⁻¹, 2.5 km/s, 7.6 ps, 3.0%; branch 3 at q = (0, 1/5, 1/3), ×6, 21 cm⁻¹, 2.3 km/s, 7.2 ps, 2.9%; branch 4 at q = (1/5, 1/5, 1/3), ×12, 31 cm⁻¹, 2.2 km/s, 5.1 ps, 2.9%; branch 3 at q = (0, 0, 1/3), ×2, 16 cm⁻¹, 2.4 km/s, 12 ps, 2.2%. The modes nearest Γ also stand for the longer waves that the mesh misses, so their shares, and those of the lowest frequencies, depend on the mesh.", "It would be 12% higher without four-phonon scattering, the same with one isotope of each element, and the same by relaxation times, which treat every collision as resisting the flow. Tunnelling between modes gives 33% of it, or 0.14 W/(m K), which is left out of the shares of the heat above. Our own correction for the longest sound waves, which phono3py's mesh samples poorly, gives 11% of the conductivity. In grains of 100 nm, whose walls scatter every phonon, it is 0.37 W/(m K), or 90% as much. That includes 0.14 W/(m K) of tunnelling, which was calculated again with the walls' scattering added to the modes' widths. Of the heat in those grains, tunnelling aside, half is carried below 23 cm⁻¹ and nine tenths below 73, and the lowest three branches carry 65%. With tunnelling, the conductivity within such a grain is 0.36 W/(m K) along a, 0.36 along b and 0.38 along c. Tunnelling isn't calculated again for the mean values without four-phonon scattering and with one isotope of each element, but is held at 0.14 W/(m K).", "By the fitted force constants, the lowest optical mode at Γ is 29 cm⁻¹, moving the atoms mostly along c, with 66% of its kinetic energy on Tl, 19% on Cl and 15% on Cs; and the lowest mode of the waves that double the cell, at q = (1/2, 0, 1/2), is 24 cm⁻¹, moving the atoms mostly along c, with 47% of its kinetic energy on Tl, 29% on Cs and 24% on Cl (15% on Cl2). Under 40 cm⁻¹ the fit can be off by tens of cm⁻¹, and can hide a weak instability. A mode can be low because its atoms are heavy, so these shares needn't show which atom is held most loosely.", "At 300 K its phonons are strongly damped. Heat then also shifts their frequencies, which is left out, and can change the value by a third or more.", "A separate calculation of its harmonic spectrum, by frozen waves, found no imaginary mode at its own wavevectors."]}, "run_times": {"this_property": ["Drawing of randomly displaced supercells: 3 s on 4 vCPUs (AMD EPYC).", "r²SCAN+rVV10 single point, 54 runs: from 9 s (84 atoms, 1 k-point) to 54 s (140 atoms, 4 k-points) on 16 vCPUs (AMD EPYC), summing to 19 min.", "r²SCAN DFPT permittivity and Born charges with their ground state (28 atoms, 3×3×3 k-mesh, further k-points of its own for the field's response): 39 s on 16 vCPUs (AMD EPYC).", "phono3py and FourPhonon, phonon Boltzmann transport with three-phonon scattering and randomly sampled four-phonon processes, after a fit of force constants to given forces (28 atoms, 225 three-phonon q-points): 5.6 min on 16 vCPUs (AMD EPYC).", "Together these used 6.8 vCPU-hours."]}}